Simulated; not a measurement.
{"formula": "Ni2SiO4", "space_group": "Fd-3m", "property": "the elastic constants, and the bulk, shear and Young's moduli, in a hybrid", "method": {"name": "small strains in a hybrid, starting from the crystal as relaxed in HSEsol", "program": "dft", "run_in": "HSEsol", "as_run": ["The DFT code strained the relaxed crystal in HSEsol. Its stresses aren't corrected for its coarse k-mesh, since r²SCAN may not hold this insulator's state."], "in_general": "The crystal is strained slightly along each independent direction, in the hybrid that relaxed it and its own magnetic order. Each cell's atoms are relaxed on a coarse k-mesh, and r²SCAN's change of stress on a fine one corrects for that, except in a magnetic or correlated insulator, or where a strain nearly closes r²SCAN's gap. The moduli are Hill's means at 0 K. The DFT code relaxes the crystal and each strained cell's atoms, and gives the stresses. Our own scripts combine them and fit the constants."}, "caution": "Some of these results are doubtful; see the notes after them.", "values": {"bulk_modulus_in_GPa": 241, "shear_modulus_in_GPa": 114, "Young's_modulus_in_GPa": 295}, "structure": {"origin_choice": 2, "cell": {"a": 7.974}, "sites": [["Ni", "16c", 0, 0, 0], ["Si", "8b", 0.375, 0.375, 0.375], ["O", "32e", 0.2557, 0.2557, 0.2557]], "relaxed_in": "HSEsol", "starting_structure": "a measured one from the Crystallography Open Database"}, "notes_on_the_results": {"notes": ["The DFT code strained the relaxed crystal in HSEsol. Its stresses aren't corrected for its coarse k-mesh, since r²SCAN may not hold this insulator's state.", "Elastic constants in GPa (atoms relaxed under strains of about 1%, averaged over magnetic domains): C₁₁ = 398, C₁₂ = 162, C₄₄ = 111.", "A polycrystal, by Hill's mean: bulk modulus 241 GPa, shear modulus 114 GPa, Young's modulus 295 GPa, Poisson's ratio 0.30."]}, "run_times": {"this_calculation": ["HSEsol relaxation in a fixed cell for the elastic constants, 5 runs (28 atoms, 32 k-points, spin-polarised): from 3.4 min (1 step) to 43 min (8 steps) on 16 vCPUs, summing to 97 min."]}}